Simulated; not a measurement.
{"step": "Ni(CH2CHCH2)(CH2CHCH)* → Ni(CH2CHCH2)* + CH2CHCH*", "face": "NiAl(100)", "about": "Part of a network of reactions for the thermal atomic layer deposition of NiAl on itself. The slab was cut from the crystal at rev-vdW-DF2's lattice (a = 2.881 Å), and is 8.6 Å thick, with its lowest 57% of atoms held and Al outermost. In rev-vdW-DF2 its surface energy is 26% above that of the lowest face that was tried, (110), at chemical potentials midway between those of the film's equilibria with its two neighbouring solids. In rev-vdW-DF2's tests of this slab with Cl, CO and an adatom, a finer k-mesh than the energies' moved an energy of adsorption by up to 0.02 eV (1.4%), a wider cell (where the site was the same) by 0.007 eV (0.4%), and more held layers by 0.03 eV (1.9%), where the percentages are of those energies' mean size.", "method": "Plane-wave PAW DFT in our DFT code. rev-vdW-DF2 made the structures and vibrations, from starts that learned potentials proposed, and r²SCAN+rVV10, optB88-vdW and RPBE are single points on those structures. optB88-vdW is close kin to rev-vdW-DF2, so their agreement shows little, and RPBE has no dispersion, so it binds large fragments too weakly. A star marks what is adsorbed. Each fragment is alone in its cell on a clean face, where a film that grows is crowded and rough. Energies are electronic, with no zero-point energy unless they say so. The slab is Al48Ni36, with its lowest 48 atoms held, in a cell of 1.00 nm² by 25 Å, with a dipole correction. Its k-mesh is 2×2 shifted for structures and 3×3 shifted for energies, which are extrapolated from a Gaussian smearing of 0.2 eV. Each energy had a search for lower electronic states. rev-vdW-DF2's also tested for a magnet, and the other methods have spin only where it found one. Wavenumbers are with the slab held still, so by the reduced mass the stretch of a bond to one of its atoms is too low, by up to about half where that atom is much the lighter. Reactants and products are each at their lowest found, and apart, from runs that aren't among those timed here. Atoms count as bonded within 1.22 times the sum of their covalent radii plus 0.1 Å, and hollows of different stacking aren't told apart.", "search": "The learned potential PET-MAD began 32 scans, and refined the lowest, which it also tried at 24 other places. Another learned potential climbed from 32 copies of the lowest tops. DFT tried 1 of the lowest paths, and a lower one may exist. Moves between sites and conformers are taken to be faster than the step. One calculator jumped between all these structures, which is the likely cause of any warning on its trajectory's energy.", "known_errors": ["Against 15 barriers of small molecules on Ru, Rh, Ir and NiAl, derived from measurements (three are those of functionals that match molecular beams, one of them RPBE), the mean absolute error was 0.41 eV (46% of the mean size) in rev-vdW-DF2, 0.50 (55%) in r²SCAN+rVV10, 0.35 (39%) in optB88-vdW and 0.16 (18%) in RPBE. On average rev-vdW-DF2 put the 7 from the gas 0.56 eV (77%) too low, the 5 splittings on the surface 0.29 eV (31%) too low and the 3 recombinations 0.28 eV (22%) too high. In rev-vdW-DF2, 29 differences between them of over 0.2 eV (0.87 on average) were 58% off, and 86% had the right sign. So rev-vdW-DF2 missed our pass mark (0.2 eV and 25%, with differences under 50% off and 85% right in sign). RPBE met it. Trends between faces are barely tested. No measured case had a halogen, a precursor or a large ligand, or was on Mo or a silicide.", "In all 26 whole reactions that were checked against tabulated enthalpies (of metal halides, carbonyls and RuO₄), all four methods put the way from the gaseous precursor to the film too far uphill, by a mean 1.6 to 1.9 eV a molecule (47% to 57% of the mean size). Their spread doesn't show this error, and how it's shared among the steps is unknown.", "A random 162 steps were searched again on PET-MAD alone, about three times as hard and from another seed. In rev-vdW-DF2 its top was over 0.1 eV lower (about 14% of a typical barrier) in 24, and that much higher in 11. Only 10 of the lower ones were converged saddles that lead to the products, and those were at most 0.5 eV lower.", "As a test of the program alone, VASP made r²SCAN+rVV10 single points on the same structures for 1099 steps of smaller fragments without spin. Its barriers differed from our DFT code's by a mean 0.004 eV (0.6% of their mean size), and by at most 0.03."], "outcome": "The top is a saddle that was converged on DFT's forces, with a negative curvature along its mode. DFT relaxations from its two sides gave the structures before and after it. Those could stop at 0.05 eV/Å, so either may be a shelf and no true minimum.", "top_above_the_reactants_eV": {"rev-vdW-DF2": 0.65, "r²SCAN+rVV10": 0.86, "optB88-vdW": 0.55, "RPBE": 0.59, "range": "0.31 eV, 47% of their mean size (0.31 eV without RPBE)"}, "reaction_energy_eV": {"rev-vdW-DF2": -0.4, "r²SCAN+rVV10": -0.3, "optB88-vdW": -0.42, "RPBE": -0.49, "range": "0.19 eV, 47% of their mean size (0.12 eV without RPBE)", "signs": "agree"}, "rates": {"about": "By transition-state theory, at kT/h over the highest in free energy of the top and the two sides, with no tunnelling, diffusion or count of equivalent paths. Where two fragments meet, a constant is per site, and is to be multiplied by both coverages. The adsorbate's atoms vibrate harmonically on a rigid slab, with imaginary modes and those under 50 cm⁻¹ raised to that, which understates the entropy of what is loosely bound.", "°C": [200, 300, 400], "forward": {"rev-vdW-DF2_zero_point_change_to_the_top_eV": -0.05, "rev-vdW-DF2_prefactor_over_the_top_at_300_°C_per_s": "1.4e+13", "log10_rate_constant_per_s": {"rev-vdW-DF2": [6.7, 7.9, 8.7], "r²SCAN+rVV10": [4.5, 6.1, 7.2], "optB88-vdW": [7.8, 8.8, 9.5], "RPBE": [7.3, 8.4, 9.2], "range": [3.3, 2.7, 2.3], "range_without_RPBE": [3.3, 2.7, 2.3]}}, "backward": {"rev-vdW-DF2_zero_point_change_to_the_top_eV": -0.05, "rev-vdW-DF2_prefactor_over_the_top_at_300_°C_per_s": "1.5e+13", "log10_rate_constant_per_s": {"rev-vdW-DF2": [2.5, 4.4, 5.7], "r²SCAN+rVV10": [1.3, 3.5, 5.0], "optB88-vdW": [3.4, 5.1, 6.4], "RPBE": [2.2, 4.1, 5.5], "range": [2.1, 1.6, 1.4], "range_without_RPBE": [2.1, 1.6, 1.4]}}}, "in_rev-vdW-DF2": {"apart": {"Ni(CH2CHCH2)(CH2CHCH)*": "Ni to 4 Al and 1 Ni; C to 1 Al (×5)", "Ni(CH2CHCH2)*": "Ni to 4 Al and 1 Ni; C to 1 Al (×2)", "CH2CHCH*": "C to 2 Al; C to 1 Al (×2)"}, "along_the_path": {"before": {"eV_against_the_top_on_the_structures_mesh": -0.44, "parting_Ni1–C10_Å": 1.96, "bonded": "Ni to 4 Al; C to 1 Al (×5)"}, "top": {"eV_against_the_top_on_the_structures_mesh": 0.0, "parting_Ni1–C10_Å": 2.94, "bonded": "Ni to 4 Al and 1 Ni; C to 1 Al (×5)"}, "after": {"eV_against_the_top_on_the_structures_mesh": -0.18, "parting_Ni1–C10_Å": 3.53, "bonded": "Ni to 4 Al and 1 Ni; C to 1 Al (×4); C to 2 Al"}}, "at_the_top": {"bonds_to_the_slab_Å": {"Ni1–Al(s)": [2.24, 2.35, 2.44, 2.48], "Ni1–Ni(s)": [2.67], "C2–Al(s)": [2.04], "C5–Al(s)": [2.1], "C7–Al(s)": [2.15], "C10–Al(s)": [2.0], "C14–Al(s)": [2.04]}, "own_bonds_Å": {"C2–C5": 1.54, "Ni1–C7": 2.19, "C5–C7": 1.55, "C10–C12": 1.36, "C12–C14": 1.49}, "bader_charge_e": -4.34, "bader_charges_e": {"Ni1": -1.16, "C2": -0.64, "C5": -0.55, "C7": -0.56, "C10": -0.74, "C12": -0.04, "C14": -0.62}, "work_function_eV": {"clean": 4.22, "with_it": 4.18}, "d_band_centre_of_the_bonded_atoms_when_clean_eV": -1.98, "largest_move_of_a_slab_atom_Å": 0.17, "wavenumbers_cm-1": "44i 123 129 136 152 165 177 183 200 266 352 372 387 408 435 485 505 529 582 630 691 768 906 914 946 960 1001 1019 1048 1070 1072 1129 1166 1208 1282 1333 1365 1373 1482 2758 2843 2879 2894 2928 2943 2945 2963 3003", "structure_Å": "Ni1 0.00 0.00 1.19; C2 2.67 -2.70 1.98; H3 1.74 -2.81 2.56; H4 3.44 -3.30 2.50; C5 3.14 -1.23 1.90; H6 3.90 -1.02 2.67; C7 2.01 -0.18 2.04; H8 1.26 -0.53 2.80; H9 2.41 0.76 2.46; C10 -2.81 -0.17 2.03; H11 -2.71 0.78 2.58; C12 -3.45 -1.18 2.68; H13 -3.89 -0.98 3.67; C14 -3.62 -2.56 2.16; H15 -2.69 -3.14 2.31; H16 -4.41 -3.11 2.71; Ni(s) -0.26 0.07 -1.46; Al(s) -0.60 2.06 0.04; Al(s) 1.85 0.42 -0.01; Al(s) -2.22 -0.29 0.13; Al(s) 0.15 -1.96 -0.10; Al(s) 2.57 -3.48 0.10; Al(s) 4.14 -1.11 0.06; Al(s) -3.85 -2.73 0.13"}}, "run_times": ["a search for a fragment's poses with the learned potential PET-MAD (100 atoms): 1,140 s on 16 vCPUs (AMD EPYC).", "a search for a step's saddles with the learned potential PET-MAD (100 atoms): 1,271 s on 16 vCPUs (AMD EPYC).", "rev-vdW-DF2 search for a saddle and its ends in our DFT code, with the learned potential PET-MAD choosing the steps (100 atoms): 345 s on 16 vCPUs (AMD EPYC).", "rev-vdW-DF2 relaxation of a slab in our DFT code (84 atoms): 53 s on 16 vCPUs (Intel Xeon).", "rev-vdW-DF2 single point on a slab in our DFT code, with a search for lower electronic states, 3 runs (84 to 100 atoms): 25 to 516 s each on 16 vCPUs (AMD EPYC, Intel Xeon).", "r²SCAN+rVV10 single point on a slab in our DFT code, with a search for lower electronic states, 2 runs (84 to 100 atoms): 214 to 479 s each on 16 vCPUs (Intel Xeon).", "optB88-vdW single point on a slab in our DFT code, with a search for lower electronic states, 2 runs (84 to 100 atoms): 37 to 58 s each on 16 vCPUs (AMD EPYC).", "RPBE single point on a slab in our DFT code, with a search for lower electronic states, 2 runs (84 to 100 atoms): 58 to 76 s each on 16 vCPUs (Intel Xeon).", "searches for saddles and their ends with a learned potential, and not DFT (100 atoms): 36 s on one shared H100.", "rev-vdW-DF2 force constants of an adsorbate by finite differences in our DFT code, 3 runs (100 atoms): 517 to 1,838 s each on 16 vCPUs (Intel Xeon)."]}